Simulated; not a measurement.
{"property": "capture of carriers at a defect's level", "host": "tetragonal SrTiO₃", "formula": "SrTiO3", "space_group": "I4/mcm", "defect": "Co on a site of Ti", "symbol": "Co_Ti", "level": "(+1/0)", "series": ["Capture at the levels of Co_Ti in tetragonal SrTiO₃", "Capture at the (+1/0) level of Co_Ti in tetragonal SrTiO₃, alone and with a neighbouring defect", "Capture at the (+1/0) level of defects on a site of Ti in tetragonal SrTiO₃", "Capture at the (+1/0) level of Co on a cation's site, in several hosts"], "method": "Every value is calculated by DFT, and not measured, in our plane-wave PAW DFT code. Each is under its method's name: the screened hybrid HSE06; DD-r²SCAN, which is r²SCAN with a share of 1/ε∞ = 0.177 of unscreened exact exchange; the middle-range hybrid HISS; or plain r²SCAN, whose gap is too narrow. The cell has 130 sites, on r²SCAN's lattice, with one mean-value k-point and smooth cutoffs centred on 510 eV (HSE06 and HISS) and 540 eV (DD-r²SCAN and r²SCAN). Each charge's start came from a search of many sites, shapes and spins in r²SCAN and HSE06. HSE06 relaxed those starts. To find two states that a downhill path joins, one charge's structure is then given the other charge and relaxed. Each method relaxed both states at those spins, and followed each along the line through the minima, with closed shells kept unpolarised. Lower electronic states were searched for at both minima's structures, and not at the other points. The points take a looser SCF tolerance than the default, which moved a test's energy by under 0.2 meV. Where the carrier leaves its orbital on the defect, the difference of the two curves is extended as a straight line. Levels have Kumagai and Oba's correction (Phys. Rev. B 89, 195205), and count from that method's own band edges. The ions beyond the cell are added, as a second vibration that a point charge displaces, to the relaxation energies, Huang–Rhys factors, light, barriers and cross-sections. Cross-sections follow Alkauskas, Yan and Van de Walle (Phys. Rev. B 90, 075202), on each method's anharmonic curves. All take HSE06's electron–phonon coupling with the bands within 26 meV of the edge, uncorrected for the cell's charge, and a point charge's Sommerfeld factor at HSE06's harmonic mean mass. That analysis is by our own code. There is no spin–orbit coupling, dispersion term, vibrational entropy or narrowing of the gap by vibrations.", "lab_check": {"result": "This kind missed most of the marks that were set before it was compared with measurements. Only its levels passed. The figures are HSE06's, mostly for Si, Ge and GaN, and no gate oxide or silicon nitride was checked.", "levels": "Passed in HSE06 and DD-r²SCAN, and missed in the other two. 55 of 57 were found, and missed by 0.13 eV on average (10% of the gap), and by up to 0.67. DD-r²SCAN's missed by 0.13, HISS's by 0.18 and r²SCAN's by 0.28. Differences within a host missed by 0.14 eV, which is 90% of their mean size, though those over 0.2 eV had the right sign in 93% of pairs. The only three in oxides (Ga₂O₃ and ZnO) were all about 0.4 eV too shallow (34 to 71% of their depth). HSE06's gaps of GaN and AlN are 8% too narrow, and the other hybrids' 5 to 16% too wide. Oxides' gaps may be further off.", "relaxation_energies": "Missed. 20 were too large by 0.17 eV on average (53% of the measured mean), as an offset and not a factor, and the other hybrids' were larger still. In GaN about 0.07 eV of that comes from how the measured ones are defined. Changes within a host were good to 28%, and those over 0.1 eV had the right sign in 96% of pairs. Ten phonon energies were 37% too low, largely as they leave out the ions beyond the cell.", "light": "Missed. All 16 energies were too low, by 0.45 eV on average (17%; DD-r²SCAN's missed by 12% and HISS's by 11%) and by up to 1.3 in ZnO, though changes over 0.2 eV within a host all had the right sign. Ten widths in GaN were within 11% on average, but their order was unreliable.", "cross_sections": "Missed badly. 30 of 44 got a value. The 16 that release under three times their relaxation energy were off by a median factor of 10, and by up to 10⁵. The other 14 were off by a median factor of about 6,000, and by up to 10¹⁰ or more, nearly all too low, as were all 7 at attractive centres.", "barriers": "Missed. The cross-sections' own had a value for only 11, which missed by 0.02 eV on average, or as much as their size. Of the 16 classical barriers on the curves, 8 were under 0.1 eV, and the rest were 0.12 to 2.3 eV. So a high barrier or a small cross-section here doesn't show that the real capture is slow."}, "known_error": "A random sample, of 69 levels of 25 defects, was repeated in HSE06 in a cell about twice as large, at one k-point. In gaps over 2 eV the levels moved by 0.3% of the gap on average, the relaxation energies by 1.5% of their mean and the barriers by 5% of theirs. In narrower gaps those were 1.3%, 7% and 27%, the last mostly in a few cases. Cross-sections typically moved under twofold, but at worst by over 10⁵ (in Ge). By the later, fuller set of those repeats, about one in nine distances between the minima, and one in seven Huang–Rhys factors, moved by 10% or more. Searching 26 crossings in all coordinates changed their barriers by about 20% of their mean, and lowered 5 by over 0.1 eV. In a small cell, VASP's HSE06 repeated 172 sums of the two relaxation energies to 0.3% of their mean in the wider gaps, and to 0.5% in the narrower. In one more it ended in another electronic state, and was 55% higher. A barrier that rests on an extended curve is rough. Searching 47 defects again, with three times the random moves, found a state that was over 0.1 eV lower at 5 of their 154 stable charges (3%), all in oxides.", "definitions": "Q is the mass-weighted distance along the straight line from the higher charge's minimum (x = 0) to the lower's (x = 1). A charge's relaxation energy is its energy at the other's structure above its own minimum. Its phonon energy is from the cell's curvature along Q about that minimum, and its Huang–Rhys factor counts the phonons in its relaxation. A barrier on the curves is the least classical energy at which the two states meet, with the carrier at its band's edge. Tunnelling or a crossing off the line can make a real activation energy far lower, and a repulsive centre's field adds to it. Marcus's is (released − λ)²/4λ, for the mean relaxation energy λ, where the two are within twofold. A capture is inverted if it releases more than the final charge's relaxation energy. Light's energies are vertical ones, between the level and that band's edge. They're given where they lie in the gap and both charges keep the carrier on the defect, and don't show that it glows. A width is at half height, for a Gaussian. It takes one vibration along the line for all those in the cell, and so is narrower than they would give wherever soft and stiff ones both take part. A cross-section is for direct capture by many phonons alone, into one final structure, and is the coefficient over √(3kT/m), with the density-of-states mass. It leaves out capture through excited or hydrogen-like states, other vibrations, Auger capture and light, so a real one can be far larger. The carrier is taken to be in its band, though many oxides trap holes by themselves. A host's atom between the sites, with an empty site beside it, has sometimes just swung aside by about 1 Å, with its bonds whole. A small v is a vacancy.", "notes_with_values_in_HSE06_unless_they_name_another_method": ["This host has a very soft polar vibration, so its values depend more than most on the cell and the lattice.", "Some of these results are doubtful; see the notes after them."], "band_gap_eV": {"HSE06": 3.35, "DD-r²SCAN": 3.75, "HISS": 4.06, "r²SCAN": 2.3}, "level_above_valence_band_eV": {"HSE06": 0.4, "DD-r²SCAN": 0.6, "HISS": 0.46, "r²SCAN": 0.25}, "distance_between_the_minima_u½Å": {"HSE06": 2.16, "DD-r²SCAN": 2.03, "HISS": 2.25, "r²SCAN": 2.09}, "longest_move_of_an_atom_Å": {"HSE06": 0.16, "DD-r²SCAN": 0.15, "HISS": 0.16, "r²SCAN": 0.13}, "part_of_each_relaxation_energy_from_ions_beyond_the_cell_eV": 0.31, "states": [{"charge": 1, "net_spin_μB": 2, "structure_in_HSE06": "One Co lies on a 6-fold site of Ti, with 6 O at 1.75 to 1.99 Å.", "relaxation_is_a_rough_one_from_an_extended_curve_in": "r²SCAN", "relaxation_energy_eV": {"HSE06": 0.8, "DD-r²SCAN": 0.8, "HISS": 0.88, "r²SCAN": 0.7}, "phonon_energy_meV": {"HSE06": 34, "DD-r²SCAN": 36, "HISS": 34, "r²SCAN": 31}, "Huang_Rhys_factor": {"HSE06": 18.0, "DD-r²SCAN": 17.0, "HISS": 20.0, "r²SCAN": 16.0}}, {"charge": 0, "net_spin_μB": 1, "structure_in_HSE06": "One Co lies on a 6-fold site of Ti, with 6 O at 1.85 to 1.95 Å.", "relaxation_energy_eV": {"HSE06": 0.9, "DD-r²SCAN": 0.9, "HISS": 0.97, "r²SCAN": 0.8}, "phonon_energy_meV": {"HSE06": 31, "DD-r²SCAN": 34, "HISS": 35, "r²SCAN": 31}, "Huang_Rhys_factor": {"HSE06": 22.0, "DD-r²SCAN": 21.0, "HISS": 22.0, "r²SCAN": 19.0}}], "electron_capture": {"reaction": "Co_Ti(+1) + e⁻ → Co_Ti(0)", "centre": "attractive", "energy_released_eV": {"HSE06": 2.95, "DD-r²SCAN": 3.15, "HISS": 3.6, "r²SCAN": 2.06}, "barrier_rests_on_an_extended_curve_in": "HISS and r²SCAN", "Marcus's_barrier_eV": {"HSE06": 1.3, "DD-r²SCAN": 1.55, "HISS": 1.93, "r²SCAN": 0.58}, "emitted_light_eV": {"HSE06": 2.06, "DD-r²SCAN": 2.25, "HISS": 2.63, "r²SCAN": 1.26}, "its_width_at_0_K_eV": {"HSE06": 0.52, "DD-r²SCAN": 0.53, "HISS": 0.53, "r²SCAN": 0.49}, "doubts_on_the_cross_section": "In HSE06 the capture releases over three times its relaxation energy, where one vibration gives far too little, and other routes usually take over. The coupling along the line is very weak, as it is where symmetry forbids it, so other vibrations, or a band just past the edge, may carry the capture. An attractive centre often captures much faster through its hydrogen-like states.", "direct_multiphonon_cross_section_at_300_K_cm²": {"HSE06": "under 1e-24", "DD-r²SCAN": "under 1e-24", "HISS": "under 1e-24", "r²SCAN": 5.1e-22}, "in_HSE06": {"coupling_eV_per_u½Å": 0.003, "coupling_taken_at": "Co_Ti(+1)", "Sommerfeld_factor_at_300_K": 1.2}}, "hole_capture": {"reaction": "Co_Ti(0) + h⁺ → Co_Ti(+1)", "centre": "neutral", "energy_released_eV": {"HSE06": 0.4, "DD-r²SCAN": 0.6, "HISS": 0.46, "r²SCAN": 0.25}, "barrier_on_the_curves_eV": {"HSE06": 0.06, "DD-r²SCAN": 0.02, "HISS": 0.06, "r²SCAN": 0.08}, "Marcus's_barrier_eV": {"HSE06": 0.06, "DD-r²SCAN": 0.02, "HISS": 0.06, "r²SCAN": 0.08}, "absorbed_light_that_frees_the_carrier_eV": {"HSE06": 1.3, "DD-r²SCAN": 1.5, "HISS": 1.43, "r²SCAN": 1.04}, "direct_multiphonon_cross_section_at_300_K_cm²": {"HSE06": 3.7e-16, "DD-r²SCAN": 1.6e-15, "HISS": 3.7e-16, "r²SCAN": 1.5e-16}, "its_range_among_the_hybrids_in_decades": 0.6, "in_HSE06": {"coupling_eV_per_u½Å": 0.012, "coupling_taken_at": "Co_Ti(+1)", "Sommerfeld_factor_at_300_K": 1.0, "coefficient_at_300_K_cm³_per_s": 2.4e-09, "cross_section_cm²": {"150 K": 4e-16, "450 K": 3.7e-16}, "its_activation_energy_near_300_K_eV": 0.0}}, "agreement_between_methods": {"the_level_lies": {"in the gap's lower half": "HSE06, DD-r²SCAN, HISS and r²SCAN"}, "the_lower_barrier_on_the_curves_is": {"the hole's": "HSE06, DD-r²SCAN, HISS and r²SCAN"}, "the_electron's_capture_is": {"inverted": "HSE06, DD-r²SCAN, HISS and r²SCAN"}, "the_hole's_capture_is": {"not inverted": "HSE06, DD-r²SCAN, HISS and r²SCAN"}, "range_of_λ_among_the_hybrids_as_percent_of_its_mean": 9}, "atoms_in_HSE06": {"orbital_that_takes_the_carrier": "By Löwdin's projections at x = 0.5 and one k-point, which can make like atoms differ, it has 68% on Co1 (mostly d), 11% on O1 (mostly p) and 9% on O2 (mostly p), and 1% on the half of the atoms that is furthest from the defect.", "bonds_and_near_distances_that_change_most_Å_from_+1_to_0": ["Ti1–O2 2.248 → 1.971", "O1–O2 3.50 → 3.77", "Ti2–O1 2.268 → 2.088", "O2–Co1 1.759 → 1.912", "Ti1–O7 1.828 → 1.970", "O1–Co1 1.748 → 1.856", "Ti3–O7 2.056 → 1.948"], "columns": "atom | place at x = 0, in Å from the defect's middle | move to x = 1, in Å | moments at x = 0 and 1, in μB | Bader charges likewise", "nearest_atoms": ["Co1 | 0.00 0.00 0.00 | 0.01 0.00 0.00 | 1.77 1.05 | 1.83 1.74", "O1 | -1.18 1.29 -0.03 | -0.09 0.06 0.02 | 0.24 0.01 | -1.11 -1.25", "O2 | 1.24 -1.24 -0.07 | 0.10 -0.12 0.00 | 0.23 0.01 | -1.12 -1.27", "O3 | 0.01 -0.03 1.85 | 0.01 -0.01 -0.01 | -0.11 -0.01 | -1.18 -1.24", "O4 | -1.35 -1.28 -0.06 | 0.00 -0.03 0.00 | -0.10 -0.03 | -1.19 -1.25", "O5 | 1.43 1.36 0.01 | -0.02 -0.03 0.01 | -0.02 -0.02 | -1.25 -1.27", "O6 | 0.03 0.05 -1.99 | 0.00 -0.01 0.04 | -0.02 0.00 | -1.25 -1.27", "Sr1 | 2.70 0.01 -1.93 | 0.00 -0.01 0.02 | 0.00 0.00 | 1.64 1.64", "Sr2 | -0.03 -2.73 -1.90 | 0.00 0.01 0.01 | 0.01 0.00 | 1.65 1.64", "Sr3 | 2.69 0.00 1.97 | -0.01 0.00 -0.01 | 0.00 0.00 | 1.64 1.64", "Sr4 | -2.74 -0.01 -1.92 | 0.01 0.01 0.03 | 0.01 0.00 | 1.64 1.64", "Sr5 | -2.71 -0.01 1.96 | 0.01 0.01 -0.03 | 0.01 0.00 | 1.65 1.64", "Sr6 | -0.02 -2.72 1.95 | -0.01 0.02 -0.01 | 0.01 0.00 | 1.65 1.64", "Sr7 | -0.03 2.72 1.96 | -0.01 -0.02 -0.02 | 0.01 0.00 | 1.65 1.64", "Ti1 | 2.82 -2.84 0.05 | -0.10 0.07 0.01 | 0.00 0.00 | 2.38 2.40", "Ti2 | -2.86 2.81 0.03 | 0.05 -0.05 0.01 | 0.00 0.00 | 2.38 2.39", "Ti3 | 5.55 -5.59 0.05 | -0.06 0.06 0.00 | 0.00 0.00 | 2.40 2.40", "O7 | 4.19 -4.05 0.00 | 0.00 -0.03 0.00 | 0.00 0.00 | -1.31 -1.35"]}, "curves_in_HSE06": {"columns": "x | Q in u½Å | the cell's energy in eV above its own minimum, of Co_Ti(+1) | of Co_Ti(0). Brackets mark a point that the curve leaves out, as one charge's electrons are changing their state there or before it, and a dash one that wasn't obtained.", "points": ["-1.59 | -3.44 | 2.644 | (5.187)", "-1.24 | -2.68 | 1.441 | 3.585", "-0.88 | -1.90 | 0.644 | 2.345", "-0.50 | -1.08 | 0.183 | 1.401", "0.00 | 0.00 | 0.000 | 0.584", "0.25 | 0.54 | 0.036 | 0.321", "0.50 | 1.08 | 0.136 | 0.140", "0.75 | 1.62 | 0.289 | 0.033", "1.00 | 2.16 | 0.490 | 0.000", "1.50 | 3.24 | (0.971) | 0.156", "1.94 | 4.20 | – | 0.699", "2.25 | 4.86 | – | 1.460", "2.55 | 5.51 | – | 2.656"]}, "host_crystal": {"primitive_cell_Å": ["-5.5178 0.0000 0.0000", "0.0000 -5.5178 0.0000", "2.7589 2.7589 3.9129"], "supercell_matrix": [[-2, 1, 0], [-1, -1, 1], [2, 1, 3]], "nearest_image_Å": 12.3, "means_over_directions_in_r²SCAN": {"optical_permittivity": 5.65, "static_permittivity": 335.0, "mean_longitudinal_optical_phonon_meV": 91}, "masses_of_one_band_and_valley_in_HSE06": {"electron": {"density_of_states": 1.0, "harmonic_mean": 0.59}, "hole": {"density_of_states": 3.2, "harmonic_mean": 1.2}}}, "notes_on_the_results": {"notes_with_values_in_HSE06_unless_they_name_another_method": ["The search for starts, in HSE06 or r²SCAN, met a state well under its own lowest Co_Ti(+1), at this charge or another, in which the host had rearranged further or another defect had formed. That state wasn't taken as a start.", "In the search for starts Co_Ti(0) had another spin within 0.1 eV, so its spin is undecided.", "With no defect, this host traps two holes in HSE06 as an O–O bond, and this level is little deeper than that, if at all. ", "In the search for starts, HSE06's perfect cell of this host gained energy by distorting, and a defect's two charges may take unequal parts of that gain."]}, "run_times": ["HSE06 relaxation and search for lower electronic states in our DFT code, 3 runs (130 atoms): 40 to 77 s each on one H100.", "HSE06 in our DFT code: both charges' relaxations, the points of both curves, and the searches for lower electronic states (130 atoms): 447 s on one H100.", "HSE06 relaxation of the perfect supercell, and band edges in the primitive cell, in our DFT code (130 atoms): 22 s on one H100.", "HSE06 electron–phonon couplings with the band edges in our DFT code (130 atoms): 85 s on one H100.", "DD-r²SCAN in our DFT code: both charges' relaxations, the points of both curves, and the searches for lower electronic states (130 atoms): 551 s on one H100.", "DD-r²SCAN relaxation of the perfect supercell, and band edges in the primitive cell, in our DFT code (130 atoms): 32 s on one H100.", "HISS in our DFT code: both charges' relaxations, the points of both curves, and the searches for lower electronic states (130 atoms): 489 s on one H100.", "HISS relaxation of the perfect supercell, and band edges in the primitive cell, in our DFT code (130 atoms): 38 s on one H100.", "r²SCAN in our DFT code: both charges' relaxations, the points of both curves, and the searches for lower electronic states (130 atoms): 1,481 s on 32 vCPUs (AMD EPYC 9755).", "r²SCAN relaxation of the perfect supercell, and band edges in the primitive cell, in our DFT code (130 atoms): 18 s on 32 vCPUs (Intel Xeon)."]}